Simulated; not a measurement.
{"formula": "Zn2Sn2Sb3As", "space_group": "C2", "property": "band gap under pressure", "method": {"name": "r²SCAN+rVV10, from cells of slightly less and more volume with the shape and atoms relaxed, at 0 K", "program": "dft", "known_error": "In our tests of r²SCAN on nine mostly stiff crystals without moments, the gap's dE/d ln V was on average 1.0 eV from the measured one and its dE/dP 7 meV per GPa, though a soft crystal's error per GPa can be many times that."}, "notes": ["The remaining notes are on the crystal's structure and ground state.", "With spin–orbit coupling a gap in r²SCAN+rVV10 is usually too narrow, so it needn't be nearer the real one than the gap without."], "caution": "Some of these results are doubtful; see the notes after them.", "structure": {"cell": {"a": 13.814, "b": 6.173, "c": 6.169, "beta": 116.41}, "sites": [["Zn", "4c", 0.1188, 0, 0.8542], ["Sn", "4c", 0.1221, 0.5256, 0.3826], ["Sb", "2a", 0, 0.2395, 0], ["Sb", "4c", 0.2496, 0.2633, 0.7794], ["As", "2b", 0, 0.7847, 0.5]], "relaxed_in": "r²SCAN+rVV10", "starting_structure": "a calculated one from the Open Quantum Materials Database"}, "values": {"gap_slope_with_pressure_meV_per_GPa": 84.1, "gap_slope_with_log_volume_eV": -4.46, "least_direct_gap_slope_with_log_volume_eV": -4.46, "hydrostatic_bulk_modulus_GPa": 53.0}, "ground_state": {"method": "r²SCAN+rVV10", "program": "dft", "energy_above_hull_meV_per_atom": 11, "band_gap_eV": 0.14, "band_gap_with_spin_orbit_eV": 0.0, "magnetic_order": "none"}, "notes_on_the_results": {"notes": ["With 1% less and more volume (steps of 0.01 in ln V), and the shape and atoms relaxed, the pressure changes by +0.54 and −0.52 GPa, which is a bulk modulus of 53.0 GPa. Each 1% of volume changes a by 0.33%, b by 0.33% and c by 0.34%, and the angles too.", "The r²SCAN+rVV10 gap changes by +45 meV when squeezed and by −45 meV when stretched, so dE/d ln V is −4.46 eV and dE/dP is 84.1 meV per GPa.", "The gap stays direct, so the least direct gap has nearly the same slope.", "Spin–orbit coupling closes the gap in r²SCAN+rVV10, so these values, which leave it out, may be far off.", "The remaining notes are on the crystal's structure and ground state.", "In r²SCAN+rVV10, a gap as narrow as this crystal's is often half the real one, or less."]}, "run_times": {"this_property": ["r²SCAN+rVV10 relaxation in a fixed cell, 7 runs (8 atoms, 180 k-points): from 11 s (1 step) to 31 s (4 steps) on 16 vCPUs (AMD EPYC), summing to 2.2 min.", "r²SCAN+rVV10 single point with band energies, 3 runs (8 atoms): from 14 s (96 k-points, bands at 141 k-points) to 23 s (180 k-points, bands at 261 k-points) on 16 vCPUs (AMD EPYC), summing to 52 s.", "Together these used 50 vCPU-minutes."]}}